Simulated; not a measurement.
{"formula": "AgInSe2", "space_group": "I-42d", "property": "the gap and the moments in a hybrid functional", "method": {"name": "a hybrid functional, starting from the crystal as relaxed in r²SCAN+rVV10", "program": "dft", "settings": {"hybrid": "r2SCAN0"}, "run_in": "r²SCAN0", "as_run": ["The DFT code calculated the crystal as relaxed in r²SCAN+rVV10, with no atom moved, in r²SCAN0, which has 25% exact exchange at every range, with the rest of exchange and correlation from r²SCAN."], "in_general": "Bands and any moments are made self-consistent in the hybrid from the ground state's magnetic order, with atoms held and without spin–orbit coupling. The less a crystal screens, the more exact exchange it needs. In our tests against 125 nonmagnetic solids' measured gaps, HSE06 was mostly nearer where PBE0 gave under 5 eV, which averaged 0.5 too wide. PBE0 was nearer above. Beyond 6.5 eV both fell short. The DFT code gives the levels and the moments, and our own scripts find the band edges among them."}, "notes": ["The DFT code calculated the crystal as relaxed in r²SCAN+rVV10, with no atom moved, in r²SCAN0, which has 25% exact exchange at every range, with the rest of exchange and correlation from r²SCAN."], "values": {"band_gap_by_r²SCAN0_in_eV": 1.79}, "structure": {"cell": {"a": 6.124, "c": 11.774}, "sites": [["Ag", "4a", 0, 0, 0], ["In", "4b", 0, 0, 0.5], ["Se", "8d", 0.2556, 0.25, 0.125]], "relaxed_in": "r²SCAN+rVV10", "starting_structure": "a measured one from the Crystallography Open Database"}, "notes_on_the_results": {"notes": ["Band gap (r²SCAN0): 1.79 eV, direct, at Γ. r²SCAN+rVV10's own gap is 0.36 eV, and direct."]}, "run_times": {"this_calculation": ["r²SCAN0 single point (8 atoms, 75 k-points): 21 s on 16 vCPUs (AMD EPYC).", "r²SCAN0 single point with band energies (8 atoms, 75 k-points, bands at 1 k-point): 50 s on 16 vCPUs (Intel Xeon).", "Together these used 19 vCPU-minutes."]}}